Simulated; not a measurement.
{"material": "amorphous SiO₂/largely crystalline HfO₂ with an oxide layer of 50% Ga and 50% Lu", "family": "dipole layers between amorphous silica and largely crystalline hafnia", "design": {"dopant": "Ga", "codopant": "Lu", "share": 50}, "added_cations_1e14_per_cm2": {"Ga": 3.63, "Lu": 3.63}, "method": "Learned potentials made this structure. NEP89 quenched the two films, and PET-MAD relaxed them, and then, with every mass set to 25 u, melted the middle of the stack at 5000 K, held it at 3200 K for 4.5 ps, cooled it to 1400 K in 9 ps and then to 100 K, and relaxed it. r²SCAN at 500 eV (PAW, Γ point, dipole correction) then relaxed it for up to 12 steps, towards 0.12 eV/Å. Atoms tagged 0 stayed where the potentials put them, and those tagged 2 moved as one body. The undoped stacks' and crystalline oxides' values were calculated beforehand in the DFT code, with the same PAW files. A threshold shift is the vacuum step of a blank, which is the same stack with a layer of HfO₂, less this stack's.", "check_against_measurements": "This method missed its check: for six elements, differences between mean shifts were 0.32 V off, where 0.25 was allowed and predicting no change gives 0.44. That supports a large change's direction, and not its size. The other quantities are unchecked. No measured shift was compared for Ga. No measured shift was compared for Lu.", "limits": "There is no silicon channel, gate metal or fixed charge, and the layer was put at the interface by hand. The potentials have no explicit long-range electrostatics. PET-MAD's energies favour large dipoles more than r²SCAN's do, so it probably exaggerates differences between layers. The slab's free faces can set its gap. The melt's height is fixed by an assumed volume for each oxide, which the added thickness mostly repeats.", "note": "This is one small glass. Its step scatters from glass to glass by 0.6 to 1.2 V, depending on the layer, so only the mean of many is a prediction. A state's shares are as the DFT code divides it among the atoms, and another division would give other shares.", "zero_of_the_shifts": "The blank only adds HfO₂ to HfO₂, which should shift nothing, yet its vacuum step lies 0.26 ± 0.05 V from that of the stack with no layer, for an unknown cause. So the zero of these shifts is unsure by about that much, and those from the blank were mostly more negative than the measured ones.", "threshold_shift_of_all_cells_V": {"mean": 0.022, "standard_error": 0.071, "cells": 127, "mean_from_the_stack_with_no_layer": 0.288}, "r2SCAN": {"vacuum_step_hafnia_less_silica_eV": -4.769, "slab_gap_eV": 1.239, "highest_filled_state_shares": {"O": 0.77, "Si": 0.03, "Hf": 0.0, "Lu": 0.2, "Ga": 0.0}, "lowest_empty_state_shares": {"O": 0.41, "Si": 0.0, "Hf": 0.57, "Lu": 0.0, "Ga": 0.03}, "threshold_shift_V": 3.074, "largest_force_left_eV_per_angstrom": 0.049, "dopants": {"Ga": {"effective_coordination_number": 4.09, "oxygen_bond_angstrom": 1.866, "share_of_its_oxygens_on_Si": 0.31, "share_of_its_oxygens_on_Hf": 0.81}, "Lu": {"effective_coordination_number": 5.02, "oxygen_bond_angstrom": 2.152, "share_of_its_oxygens_on_Si": 0.44, "share_of_its_oxygens_on_Hf": 0.61}}, "Si_O_Si_bridges": 39, "oxygens_on_one_Si": 19, "O_O_bonds": 0}, "structure_from_the_learned_potentials": {"cell_angstrom": [10.5, 10.5, 29.0], "elements": "O O O O O Si Si O O O O O O O Si O O Si O O O Si Si Si Si O O Si O O O Si O Si O O O O O O O Si O O O Si O Si O O Si Si O O Si O Si O O Si Si O O O Si O Si O O Si O Si O O O O Hf Hf O Hf Hf O O O O O O O O Hf O O Hf Hf O Hf O Hf Hf O O O Hf O Hf Hf O Hf O Hf O O O O Hf O Hf Hf O Hf O Hf O Hf O O O O O O O O O O O O O O O Hf Hf Hf O O O O Lu Ga O O O O O O Lu Lu O Lu Ga O Ga O Ga O", "tags": "00010000110000011110000101110100111110010010011010111110110100111001111021121221221111122221212221111121122211212212122211121112221211222121211211111111111111111111", "positions_angstrom": [[8.595, 2.858, 5.278], [7.49, 2.323, 7.588], [4.572, 2.184, 7.873], [1.804, 5.879, 12.445], [8.938, 7.068, 8.53], [7.246, 3.088, 6.179], [4.482, 1.883, 6.284], [7.182, 4.684, 6.462], [7.863, 3.818, 12.203], [5.953, 0.643, 9.556], [0.291, 10.341, 7.943], [3.583, 8.041, 5.826], [9.866, 8.601, 6.237], [5.073, 6.066, 6.391], [10.054, 2.414, 5.88], [10.214, 4.689, 11.468], [3.267, 0.71, 9.713], [4.655, 1.522, 9.365], [4.724, 2.709, 10.464], [5.875, 2.416, 5.6], [7.478, 7.368, 6.428], [3.532, 6.531, 6.43], [8.811, 2.454, 8.51], [6.54, 9.315, 14.419], [6.568, 6.095, 6.965], [8.687, 3.656, 9.574], [1.708, 9.002, 10.165], [6.437, 3.978, 12.932], [2.935, 6.519, 7.951], [3.3, 4.796, 10.108], [10.207, 0.818, 5.542], [3.209, 9.513, 6.414], [5.283, 4.674, 12.016], [0.483, 8.94, 11.209], [0.78, 9.765, 12.534], [4.159, 2.936, 15.131], [9.018, 1.155, 9.407], [2.65, 5.409, 5.617], [6.499, 6.269, 8.586], [7.987, 9.353, 15.266], [4.184, 0.282, 6.039], [2.167, 3.931, 6.158], [1.091, 5.892, 9.681], [8.343, 9.506, 8.055], [10.048, 2.59, 7.491], [7.661, 6.884, 9.554], [3.144, 3.338, 12.509], [9.527, 10.202, 8.952], [8.004, 5.857, 10.727], [0.786, 3.398, 5.454], [4.051, 3.916, 11.246], [2.819, 2.952, 14.043], [9.739, 9.497, 10.356], [4.245, 8.865, 10.489], [0.693, 5.963, 11.252], [2.064, 4.099, 7.792], [3.117, 9.572, 9.625], [2.038, 1.609, 14.245], [1.741, 9.798, 5.818], [8.702, 4.451, 10.975], [8.673, 8.107, 7.261], [3.147, 9.31, 8.016], [0.021, 7.403, 11.526], [8.118, 6.471, 15.775], [6.593, 6.333, 15.212], [3.262, 2.797, 5.753], [2.335, 5.307, 8.863], [7.226, 8.212, 10.228], [6.5, 5.02, 14.263], [6.501, 9.99, 18.94], [7.752, 2.679, 19.716], [0.245, 10.005, 6.353], [3.92, 2.712, 23.655], [2.612, 9.91, 19.419], [4.886, 3.91, 17.833], [1.479, 2.711, 23.716], [9.051, 0.96, 19.662], [2.628, 4.461, 23.29], [9.128, 7.96, 21.701], [9.534, 8.052, 15.837], [0.04, 6.21, 22.191], [9.169, 9.716, 23.651], [6.956, 8.505, 18.305], [2.567, 2.522, 19.154], [2.458, 6.12, 19.91], [9.801, 8.143, 17.901], [0.554, 7.936, 14.599], [9.168, 2.715, 23.654], [6.727, 2.713, 23.708], [2.627, 0.96, 23.289], [6.408, 0.963, 21.89], [2.583, 4.866, 17.754], [7.874, 4.462, 23.282], [3.757, 4.449, 19.51], [1.478, 9.709, 23.714], [0.041, 2.712, 22.185], [9.131, 0.969, 21.698], [8.786, 4.473, 19.495], [0.981, 6.122, 18.386], [0.216, 6.163, 16.491], [7.857, 4.169, 17.668], [10.017, 5.104, 14.297], [2.627, 7.959, 23.291], [5.43, 0.735, 18.372], [1.217, 6.031, 14.305], [5.289, 6.213, 22.181], [6.404, 4.463, 21.891], [7.875, 7.962, 23.283], [6.103, 2.472, 13.374], [3.857, 0.95, 19.649], [3.88, 0.963, 21.704], [3.104, 6.576, 15.52], [6.728, 6.213, 23.707], [3.921, 9.715, 23.661], [8.715, 8.076, 19.603], [3.879, 7.967, 21.704], [3.449, 7.945, 19.605], [7.877, 0.963, 23.281], [1.156, 0.962, 21.9], [0.043, 9.71, 22.184], [10.146, 6.239, 19.949], [6.468, 2.661, 18.088], [2.25, 4.281, 14.872], [5.29, 2.712, 22.182], [10.223, 9.703, 19.989], [10.439, 1.192, 18.08], [10.254, 2.741, 20.138], [1.154, 4.463, 21.904], [1.48, 6.21, 23.722], [3.923, 6.213, 23.658], [1.991, 7.814, 18.062], [6.728, 9.713, 23.709], [6.778, 2.129, 16.209], [5.136, 9.585, 20.027], [9.125, 4.468, 21.699], [3.876, 4.466, 21.701], [9.169, 6.212, 23.663], [7.682, 6.261, 19.288], [1.156, 7.957, 21.902], [3.851, 4.765, 16.194], [5.289, 9.713, 22.185], [9.364, 4.559, 16.076], [5.689, 5.953, 16.555], [6.405, 7.964, 21.892], [6.72, 9.707, 12.923], [10.322, 9.996, 16.018], [0.957, 9.742, 17.911], [6.084, 6.777, 18.292], [7.767, 0.529, 18.096], [7.66, 9.872, 20.162], [5.501, 10.369, 15.139], [9.621, 2.696, 15.753], [10.417, 4.25, 18.113], [5.006, 6.175, 19.81], [1.332, 10.174, 14.438], [8.688, 0.918, 16.152], [4.98, 2.757, 20.067], [6.078, 9.635, 10.936], [3.284, 8.094, 16.509], [2.524, 9.671, 16.217], [0.834, 2.698, 18.624], [6.03, 7.737, 14.652], [5.578, 1.673, 14.885], [4.5, 7.876, 17.896]]}, "structure_after_r2SCAN": {"cell_angstrom": [10.5, 10.5, 29.0], "elements": "O O O O O Si Si O O O O O O O Si O O Si O O O Si Si Si Si O O Si O O O Si O Si O O O O O O O Si O O O Si O Si O O Si Si O O Si O Si O O Si Si O O O Si O Si O O Si O Si O O O O Hf Hf O Hf Hf O O O O O O O O Hf O O Hf Hf O Hf O Hf Hf O O O Hf O Hf Hf O Hf O Hf O O O O Hf O Hf Hf O Hf O Hf O Hf O O O O O O O O O O O O O O O Hf Hf Hf O O O O Lu Ga O O O O O O Lu Lu O Lu Ga O Ga O Ga O", "tags": "00010000110000011110000101110100111110010010011010111110110100111001111021121221221111122221212221111121122211212212122211121112221211222121211211111111111111111111", "positions_angstrom": [[8.595, 2.858, 5.278], [7.49, 2.323, 7.588], [4.572, 2.184, 7.873], [1.823, 5.855, 12.378], [8.938, 7.068, 8.53], [7.246, 3.088, 6.179], [4.482, 1.883, 6.284], [7.182, 4.684, 6.462], [7.859, 3.806, 12.204], [5.96, 0.648, 9.53], [0.291, 10.341, 7.943], [3.583, 8.041, 5.826], [9.866, 8.601, 6.237], [5.073, 6.066, 6.391], [10.054, 2.414, 5.88], [10.207, 4.677, 11.477], [3.276, 0.69, 9.732], [4.65, 1.508, 9.342], [4.718, 2.688, 10.461], [5.875, 2.416, 5.6], [7.478, 7.368, 6.428], [3.532, 6.531, 6.43], [8.811, 2.454, 8.51], [6.513, 9.286, 14.413], [6.568, 6.095, 6.965], [8.681, 3.654, 9.576], [1.728, 8.951, 10.159], [6.411, 3.943, 12.876], [2.935, 6.519, 7.951], [3.276, 4.8, 10.12], [10.207, 0.818, 5.542], [3.209, 9.513, 6.414], [5.258, 4.666, 11.999], [0.486, 8.91, 11.16], [0.773, 9.74, 12.496], [4.152, 2.871, 15.109], [9.024, 1.156, 9.419], [2.65, 5.409, 5.617], [6.499, 6.269, 8.586], [7.964, 9.304, 15.249], [4.184, 0.282, 6.039], [2.167, 3.931, 6.158], [1.063, 5.882, 9.652], [8.343, 9.506, 8.055], [10.048, 2.59, 7.491], [7.662, 6.877, 9.547], [3.135, 3.317, 12.492], [9.527, 10.202, 8.952], [8.004, 5.854, 10.736], [0.786, 3.398, 5.454], [4.039, 3.899, 11.211], [2.82, 2.912, 14.007], [9.736, 9.485, 10.353], [4.251, 8.856, 10.508], [0.669, 5.948, 11.206], [2.064, 4.099, 7.792], [3.131, 9.552, 9.615], [2.036, 1.574, 14.237], [1.741, 9.798, 5.818], [8.696, 4.445, 10.961], [8.673, 8.107, 7.261], [3.147, 9.31, 8.016], [0.019, 7.384, 11.538], [8.111, 6.44, 15.678], [6.576, 6.298, 15.151], [3.262, 2.797, 5.753], [2.335, 5.307, 8.863], [7.256, 8.194, 10.267], [6.45, 4.96, 14.25], [6.487, 9.943, 18.858], [7.739, 2.622, 19.622], [0.245, 10.005, 6.353], [3.873, 2.657, 23.581], [2.586, 9.863, 19.366], [4.883, 3.85, 17.768], [1.431, 2.656, 23.641], [9.021, 0.904, 19.582], [2.581, 4.406, 23.216], [9.081, 7.905, 21.627], [9.541, 8.011, 15.748], [-0.008, 6.155, 22.117], [9.122, 9.661, 23.577], [6.931, 8.447, 18.252], [2.539, 2.464, 19.063], [2.443, 6.06, 19.867], [9.761, 8.151, 17.812], [0.613, 7.883, 14.586], [9.121, 2.66, 23.579], [6.68, 2.658, 23.634], [2.58, 0.905, 23.214], [6.36, 0.908, 21.816], [2.596, 4.827, 17.69], [7.827, 4.407, 23.208], [3.745, 4.395, 19.434], [1.431, 9.654, 23.64], [-0.006, 2.657, 22.111], [9.083, 0.914, 21.623], [8.768, 4.423, 19.407], [0.991, 6.044, 18.32], [0.174, 6.129, 16.467], [7.84, 4.146, 17.602], [10.051, 5.087, 14.233], [2.58, 7.904, 23.217], [5.431, 0.687, 18.31], [1.266, 5.992, 14.212], [5.242, 6.158, 22.107], [6.356, 4.408, 21.817], [7.827, 7.907, 23.209], [6.068, 2.436, 13.318], [3.837, 0.901, 19.561], [3.833, 0.908, 21.629], [3.125, 6.528, 15.462], [6.68, 6.158, 23.632], [3.873, 9.66, 23.586], [8.7, 8.03, 19.51], [3.832, 7.912, 21.63], [3.409, 7.9, 19.536], [7.83, 0.908, 23.206], [1.109, 0.907, 21.825], [-0.004, 9.655, 22.11], [10.126, 6.201, 19.878], [6.476, 2.627, 17.97], [2.253, 4.24, 14.847], [5.243, 2.657, 22.108], [10.198, 9.644, 19.938], [10.405, 1.129, 18.013], [10.245, 2.671, 20.07], [1.107, 4.408, 21.83], [1.433, 6.155, 23.647], [3.876, 6.158, 23.583], [1.963, 7.755, 18.013], [6.681, 9.658, 23.635], [6.784, 2.066, 16.122], [5.11, 9.541, 19.962], [9.078, 4.413, 21.624], [3.829, 4.412, 21.627], [9.122, 6.157, 23.588], [7.664, 6.212, 19.232], [1.108, 7.902, 21.828], [3.869, 4.713, 16.124], [5.242, 9.658, 22.111], [9.36, 4.551, 15.969], [5.69, 5.921, 16.513], [6.358, 7.909, 21.818], [6.707, 9.77, 12.949], [10.344, 9.958, 15.92], [0.942, 9.69, 17.83], [6.066, 6.725, 18.237], [7.771, 0.45, 18.009], [7.628, 9.834, 20.098], [5.455, 10.303, 15.164], [9.623, 2.676, 15.738], [10.409, 4.194, 18.069], [4.993, 6.112, 19.761], [1.394, 10.105, 14.36], [8.711, 0.864, 16.058], [4.937, 2.701, 20.017], [6.095, 9.647, 10.908], [3.3, 8.045, 16.439], [2.541, 9.629, 16.221], [0.806, 2.633, 18.53], [6.003, 7.705, 14.611], [5.563, 1.594, 14.798], [4.478, 7.812, 17.854]]}, "run_times": ["melt and quench of 2 cells with the learned potential PET-MAD, 64 runs (164 atoms): 2,019 to 6,539 s each on 4 vCPUs (AMD EPYC, Intel Xeon).", "r²SCAN relaxation, 128 runs (164 atoms): 152 to 1,283 s each on 16 vCPUs (AMD EPYC, Intel Xeon).", "HSE06 single point, 3 runs (164 atoms): 629 to 732 s each on 16 vCPUs (AMD EPYC)."]}